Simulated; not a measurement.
{"material": "Rh₃Se₈ on β-Ga₂O₃(001)", "family": "contacts to zinc oxide and gallium oxide", "design": {"semiconductor": "beta-Ga2O3", "face": "(001)", "contact": "Rh3Se8"}, "name": "Rh₃Se₈ on β-Ga₂O₃(001)", "semiconductor": "beta-Ga2O3", "semiconductor_face": "(001)", "contact": "Rh3Se8", "contact_structure": "relaxed from COD 9008145", "contact_space_group": "R-3", "spin": "none, so any magnetic order is left out", "terminating_element": null, "segregated_element": null, "method": "Periodic cells of alternating semiconductor and contact, each with two interfaces and its own orientation of the contact, which takes the strain. The learned potential PET-MAD chose each cell's endings and arrangement. The DFT code then relaxed all but the semiconductor's middle in r²SCAN (PAW, 480 eV). A barrier joins r²SCAN's Fermi level to the bulk's HSE06 band edges through the electrostatic potential in that middle. It and the interface energy are means of the cell's two interfaces. The interface energy is against the bulk semiconductor and the strained contact, whose strain energy is the learned potential's, at the chemical potentials given, which are in the middle of any range that is left free, and against the pure element for any added atoms. That with no reservoir has each cell at the potentials that favour it least, of those that the two crystals allow. A relaxation has settled once its forces are under 0.12 eV/Å and the next step promises under 0.03 eV, or once they are under 0.35 eV/Å and two steps have gained under 0.03 eV.", "check_against_measurements": {"summary": "This method failed its comparison with measurements on such contacts. Against published electron barriers of 28 contacts on ZnO and β-Ga₂O₃, it was 0.57 eV off (root mean square), and 0.28 eV too low on average. The difference between two contacts was 0.75 eV off, which is worse than the 0.25 eV of predicting none, as it makes barriers vary with the metal far more than measured ones do. Compounds and interface energies are unchecked. That comparison came before the search was made to favour stoichiometric faces, and a rerun of most of its cases was still worse than predicting none. The calculated gaps of ZnO and β-Ga₂O₃ are only 2.50 and 4.19 eV, against a measured 3.35 (as quoted in Allen's thesis, University of Canterbury, 2008) and 4.88 (as quoted by Mock et al., Physical Review B 96, 245205, 2017), so hole barriers are probably too low. So these values are this method's, and aren't known to be a real contact's.", "properties": {}}, "notes": ["every interface is clean and at 0 K; the search lets the outer 3 to 4 Å of each crystal mix, which for a reactive metal can take up most or all of the contact, as that may be only 11 Å thick", "the search is short and can miss the lowest arrangement, and the barriers have no image lowering or band bending", "the k-mesh is shifted to leave out the zone's centre, so states at a band's very edge aren't sampled; a negative barrier means that the Fermi level lies in the band, and its size is rough", "in choosing the cells, any more or less O than a stoichiometric face has was priced at whichever end of the semiconductor's range of chemical potentials favours it least"], "caution": "Some of these results are doubtful; see the notes after them.", "electron_barrier_eV": 1.19, "hole_barrier_eV": 3.0, "hse06_band_gap_eV": 4.19, "interface_energy_J_per_m2": 1.75, "interface_energy_with_no_reservoir_J_per_m2": 1.81, "values_are": "means over the cells", "cells_without_a_result": 0, "barrier_standard_error_eV": 0.16, "barrier_standard_error_is": "from the 0.27 eV by which such a contact's cells usually scatter", "chemical_potentials_against_the_elements_eV": {"Ga": -2.61, "O": -1.74, "Rh": -0.84, "Se": -0.31}, "cells": [{"contact_face": "(10-11)", "contact_strains_percent": [2.1, 0.6], "area_angstrom2": 74.5, "formula": "Ga64O96Rh14Se40", "electron_barrier_eV": 1.2, "hole_barrier_eV": 2.99, "interface_energy_J_per_m2": 1.64, "k_mesh": [4, 2, 1], "largest_force_eV_per_angstrom": 0.111, "relaxation_settled": true, "thickest_mixed_layer_angstrom": 0.0, "contact_atoms": 54, "contact_atoms_over_3.6_angstrom_from_the_semiconductors": 34, "structure_from_the_learned_potential": {"lattice_angstrom": [[-6.077, 0.0, 0.0], [0.0, -12.256, 0.0], [1.004, -4.407, 37.659]], "species": ["Se", "Se", "Se", "Se", "Se", "Se", "Se", "Se", "Rh", "Rh", "Se", "Se", "Se", "Se", "O", "O", "O", "O", "Ga", "Ga", "Ga", "Ga", "O", "O", "O", "O", "Ga", "Ga", "Ga", "Ga", "O", "O", "O", "O", "O", "O", "O", "O", "Ga", "Ga", "Ga", "Ga", "O", "O", "O", "O", "Ga", "Ga", "Ga", "Ga", "O", "O", "O", "O", "O", "O", "O", "O", "Ga", "Ga", "Ga", "Ga", "O", "O", "O", "O", "Ga", "Ga", "Ga", "Ga", "O", "O", "O", "O", "O", "O", "O", "O", "Ga", "Ga", "Ga", "Ga", "O", "O", "O", "O", "Ga", "Ga", "Ga", "Ga", "O", "O", "O", "O", "O", "O", "O", "O", "Ga", "Ga", "Ga", "Ga", "O", "O", "O", "O", "Ga", "Ga", "Ga", "Ga", "O", "O", "O", "O", "O", "O", "O", "O", "Ga", "Ga", "Ga", "Ga", "O", "O", "O", "O", "Ga", "Ga", "Ga", "Ga", "O", "O", "O", "O", "O", "O", "O", "O", "Ga", "Ga", "Ga", "Ga", "O", "O", "O", "O", "Ga", "Ga", "Ga", "Ga", "O", "O", "O", "O", "O", "O", "O", "O", "Ga", "Ga", "Ga", "Ga", "O", "O", "O", "O", "Ga", "Ga", "Ga", "Ga", "O", "O", "O", "O", "Se", "Se", "Se", "Se", "Rh", "Rh", "Se", "Se", "Se", "Se", "Se", "Se", "Se", "Se", "Rh", "Rh", "Rh", "Rh", "Se", "Se", "Se", "Se", "Se", "Se", "Se", "Se", "Rh", "Rh", "Se", "Se", "Se", "Se", "Se", "Se", "Se", "Se", "Rh", "Rh", "Rh", "Rh"], "cartesian_positions_angstrom": [[-1.929, -6.046, -15.217], [-4.958, -1.531, -15.18], [-1.978, -12.197, -15.176], [-5.05, -7.656, -15.168], [-2.035, -9.138, -13.507], [-5.058, -10.771, -13.481], [-1.692, -2.994, -13.472], [-4.786, -4.592, -13.388], [-3.943, -2.212, -12.843], [-4.385, -8.365, -12.815], [-3.283, -6.253, -12.436], [-3.461, -12.174, -12.274], [-0.174, -1.619, -12.21], [-0.632, -7.642, -12.086], [-4.332, -12.068, -10.713], [-3.181, -5.957, -10.687], [-0.1, -5.997, -10.64], [-1.462, -12.135, -10.54], [-3.236, -2.688, -10.36], [-4.395, -8.859, -10.344], [-0.154, -2.775, -10.076], [-1.317, -8.9, -10.062], [-1.705, -3.727, -10.008], [-2.872, -9.834, -9.927], [-5.883, -9.904, -9.869], [-4.695, -3.756, -9.874], [-1.547, -5.617, -9.502], [-6.066, -11.777, -9.486], [-4.709, -5.667, -9.485], [-2.893, -11.767, -9.398], [-4.544, -7.581, -8.892], [-3.068, -1.479, -8.858], [-1.523, -7.551, -8.804], [-6.056, -1.436, -8.8], [-3.053, -5.503, -8.17], [-4.531, -11.634, -8.157], [-0.036, -5.494, -8.066], [-1.49, -11.628, -7.999], [-3.064, -7.418, -7.458], [-4.529, -1.314, -7.447], [-0.018, -7.402, -7.407], [-1.506, -1.288, -7.401], [-1.504, -3.204, -7.145], [-3.058, -9.324, -7.123], [-0.014, -9.31, -7.11], [-4.544, -3.212, -7.098], [-3.023, -4.194, -6.82], [-4.576, -10.314, -6.818], [-6.064, -4.167, -6.76], [-1.535, -10.271, -6.743], [-4.565, -7.041, -6.278], [-3.032, -0.931, -6.27], [-1.548, -7.051, -6.266], [0.029, -0.94, -6.266], [-4.561, -10.77, -5.042], [-3.033, -4.644, -5.042], [-1.522, -10.78, -5.004], [-0.001, -4.66, -5.012], [-4.557, -7.505, -4.484], [-3.038, -1.377, -4.484], [-1.519, -7.505, -4.484], [0.0, -1.377, -4.484], [-4.557, -2.371, -4.196], [-3.038, -8.498, -4.196], [-1.519, -2.371, -4.196], [0.0, -8.498, -4.196], [-4.557, -4.28, -3.866], [-3.038, -10.408, -3.866], [-1.519, -4.28, -3.866], [0.0, -10.408, -3.866], [-4.557, -6.171, -3.178], [-3.038, -0.043, -3.178], [-1.519, -6.171, -3.178], [0.0, -0.043, -3.178], [-4.557, -10.242, -2.462], [-3.038, -4.115, -2.462], [-1.519, -10.242, -2.462], [0.0, -4.115, -2.462], [-4.557, -12.133, -1.775], [-3.038, -6.005, -1.775], [-1.519, -12.133, -1.775], [0.0, -6.005, -1.775], [-4.557, -1.787, -1.445], [-3.038, -7.915, -1.445], [-1.519, -1.787, -1.445], [0.0, -7.915, -1.445], [-4.557, -8.908, -1.156], [-3.038, -2.78, -1.156], [-1.519, -8.908, -1.156], [0.0, -2.78, -1.156], [-4.557, -5.652, -0.616], [-3.038, -11.78, -0.616], [-1.519, -5.652, -0.616], [0.0, -11.78, -0.616], [-4.557, -9.376, 0.616], [-3.038, -3.248, 0.616], [-1.519, -9.376, 0.616], [0.0, -3.248, 0.616], [-4.557, -6.119, 1.156], [-3.038, -12.247, 1.156], [-1.519, -6.119, 1.156], [0.0, -12.247, 1.156], [-4.557, -0.985, 1.445], [-3.038, -7.113, 1.445], [-1.519, -0.985, 1.445], [0.0, -7.113, 1.445], [-4.557, -2.894, 1.775], [-3.038, -9.022, 1.775], [-1.519, -2.894, 1.775], [0.0, -9.022, 1.775], [-4.557, -4.785, 2.462], [-3.038, -10.913, 2.462], [-1.519, -4.785, 2.462], [0.0, -10.913, 2.462], [-4.557, -8.857, 3.178], [-3.038, -2.729, 3.178], [-1.519, -8.857, 3.178], [0.0, -2.729, 3.178], [-4.557, -10.747, 3.866], [-3.038, -4.619, 3.866], [-1.519, -10.747, 3.866], [0.0, -4.619, 3.866], [-4.557, -0.401, 4.196], [-3.038, -6.529, 4.196], [-1.519, -0.401, 4.196], [0.0, -6.529, 4.196], [-4.557, -7.522, 4.484], [-3.038, -1.394, 4.484], [-1.519, -7.522, 4.484], [0.0, -1.394, 4.484], [-4.563, -4.255, 5.042], [-3.034, -10.384, 5.043], [-1.518, -4.239, 5.012], [0.002, -10.374, 5.004], [-4.565, -7.967, 6.271], [-3.031, -1.856, 6.279], [-1.548, -7.959, 6.266], [0.028, -1.847, 6.266], [-6.06, -10.884, 6.743], [-1.531, -4.733, 6.759], [-3.018, -10.841, 6.819], [-4.572, -4.706, 6.82], [-3.051, -5.689, 7.097], [-1.504, -11.846, 7.11], [-4.537, -11.832, 7.122], [-0.015, -5.696, 7.144], [-6.091, -7.613, 7.401], [-1.502, -1.498, 7.407], [-3.067, -7.587, 7.446], [-4.533, -1.483, 7.458], [-0.03, -9.527, 7.999], [-1.485, -3.405, 8.063], [-3.065, -9.52, 8.157], [-4.543, -3.396, 8.168], [-1.542, -7.464, 8.801], [-6.075, -1.348, 8.805], [-4.527, -7.421, 8.86], [-3.052, -1.316, 8.891], [-4.705, -9.389, 9.399], [-2.887, -3.233, 9.485], [-1.53, -9.377, 9.49], [-6.05, -3.283, 9.502], [-2.9, -5.143, 9.877], [-1.711, -11.25, 9.872], [-4.724, -11.319, 9.928], [-5.888, -5.171, 10.007], [-0.201, 0.0, 10.063], [-1.363, -6.122, 10.073], [-3.2, -0.038, 10.339], [-4.36, -6.21, 10.355], [-0.058, -9.018, 10.542], [-1.421, -2.905, 10.638], [-4.416, -2.941, 10.684], [-3.262, -9.088, 10.715], [-0.893, -1.241, 12.098], [-1.345, -7.269, 12.21], [-4.138, -8.978, 12.272], [-4.312, -2.64, 12.43], [-3.215, -0.526, 12.811], [-3.658, -6.682, 12.838], [-2.814, -4.299, 13.393], [-5.909, -5.893, 13.467], [-2.541, -10.37, 13.484], [-5.565, -12.003, 13.505], [-2.549, -1.231, 15.163], [-2.643, -7.355, 15.175], [-5.627, -8.945, 15.176], [-5.676, -2.839, 15.218], [-3.324, -3.567, 15.818], [-3.268, -9.692, 15.848], [-0.336, -6.605, 15.84], [-0.239, -0.486, 15.853], [-1.024, -4.281, 16.515], [-0.937, -10.395, 16.496], [-4.071, -5.897, 16.544], [-3.996, -12.035, 16.544], [-0.964, -1.19, 18.145], [-0.971, -7.324, 18.149], [-3.978, -2.87, 18.14], [-3.974, -9.001, 18.147], [-3.302, -6.644, 18.826], [-3.302, -0.516, 18.826], [-2.631, -4.291, 19.51], [-2.626, -10.421, 19.517], [-5.632, -5.969, 19.508], [-5.637, -12.105, 19.512], [-2.599, -1.256, 21.108], [-2.526, -7.395, 21.109], [-5.664, -2.897, 21.166], [-5.577, -9.01, 21.145], [-3.332, -3.602, 21.81], [-3.277, -9.729, 21.841], [-0.189, -6.688, 21.816], [-0.286, -0.551, 21.805]]}, "structure_relaxed_in_r2scan": {"lattice_angstrom": [[-6.077, 0.0, 0.0], [0.0, -12.256, 0.0], [1.025, -4.423, 37.684]], "species": ["Se", "Se", "Se", "Se", "Se", "Se", "Se", "Se", "Rh", "Rh", "Se", "Se", "Se", "Se", "O", "O", "O", "O", "Ga", "Ga", "Ga", "Ga", "O", "O", "O", "O", "Ga", "Ga", "Ga", "Ga", "O", "O", "O", "O", "O", "O", "O", "O", "Ga", "Ga", "Ga", "Ga", "O", "O", "O", "O", "Ga", "Ga", "Ga", "Ga", "O", "O", "O", "O", "O", "O", "O", "O", "Ga", "Ga", "Ga", "Ga", "O", "O", "O", "O", "Ga", "Ga", "Ga", "Ga", "O", "O", "O", "O", "O", "O", "O", "O", "Ga", "Ga", "Ga", "Ga", "O", "O", "O", "O", "Ga", "Ga", "Ga", "Ga", "O", "O", "O", "O", "O", "O", "O", "O", "Ga", "Ga", "Ga", "Ga", "O", "O", "O", "O", "Ga", "Ga", "Ga", "Ga", "O", "O", "O", "O", "O", "O", "O", "O", "Ga", "Ga", "Ga", "Ga", "O", "O", "O", "O", "Ga", "Ga", "Ga", "Ga", "O", "O", "O", "O", "O", "O", "O", "O", "Ga", "Ga", "Ga", "Ga", "O", "O", "O", "O", "Ga", "Ga", "Ga", "Ga", "O", "O", "O", "O", "O", "O", "O", "O", "Ga", "Ga", "Ga", "Ga", "O", "O", "O", "O", "Ga", "Ga", "Ga", "Ga", "O", "O", "O", "O", "Se", "Se", "Se", "Se", "Rh", "Rh", "Se", "Se", "Se", "Se", "Se", "Se", "Se", "Se", "Rh", "Rh", "Rh", "Rh", "Se", "Se", "Se", "Se", "Se", "Se", "Se", "Se", "Rh", "Rh", "Se", "Se", "Se", "Se", "Se", "Se", "Se", "Se", "Rh", "Rh", "Rh", "Rh"], "cartesian_positions_angstrom": [[-1.932, -6.048, -15.216], [-4.957, -1.55, -15.172], [-1.982, -12.196, -15.179], [-5.052, -7.669, -15.158], [-2.023, -9.157, -13.508], [-5.045, -10.768, -13.478], [-1.711, -3.001, -13.468], [-4.763, -4.582, -13.383], [-3.956, -2.22, -12.841], [-4.361, -8.38, -12.81], [-3.286, -6.291, -12.414], [-3.469, -12.198, -12.27], [-0.195, -1.627, -12.214], [-0.602, -7.666, -12.108], [-4.33, -12.047, -10.71], [-3.189, -5.948, -10.684], [-0.099, -5.971, -10.627], [-1.455, -12.097, -10.54], [-3.231, -2.689, -10.355], [-4.4, -8.856, -10.324], [-0.154, -2.783, -10.077], [-1.328, -8.899, -10.08], [-1.705, -3.729, -9.985], [-2.881, -9.829, -9.904], [-5.891, -9.894, -9.857], [-4.691, -3.754, -9.868], [-1.548, -5.614, -9.497], [-6.061, -11.766, -9.488], [-4.713, -5.659, -9.479], [-2.887, -11.753, -9.399], [-4.551, -7.57, -8.871], [-3.057, -1.463, -8.853], [-1.528, -7.548, -8.806], [-6.051, -1.431, -8.803], [-3.056, -5.496, -8.164], [-4.529, -11.626, -8.149], [-0.04, -5.485, -8.056], [-1.487, -11.621, -7.993], [-3.063, -7.406, -7.458], [-4.528, -1.298, -7.452], [-0.018, -7.392, -7.414], [-1.504, -1.276, -7.406], [-1.502, -3.191, -7.132], [-3.058, -9.31, -7.106], [-0.014, -9.298, -7.098], [-4.542, -3.197, -7.091], [-3.022, -4.181, -6.822], [-4.576, -10.3, -6.819], [-6.062, -4.153, -6.76], [-1.534, -10.259, -6.745], [-4.566, -7.042, -6.272], [-3.031, -0.933, -6.266], [-1.547, -7.053, -6.263], [0.03, -0.942, -6.263], [-4.561, -10.758, -5.039], [-3.033, -4.63, -5.039], [-1.521, -10.766, -5.001], [-0.0, -4.644, -5.008], [-4.557, -7.505, -4.484], [-3.038, -1.377, -4.484], [-1.519, -7.505, -4.484], [0.0, -1.377, -4.484], [-4.557, -2.371, -4.196], [-3.038, -8.498, -4.196], [-1.519, -2.371, -4.196], [0.0, -8.498, -4.196], [-4.557, -4.28, -3.866], [-3.038, -10.408, -3.866], [-1.519, -4.28, -3.866], [0.0, -10.408, -3.866], [-4.557, -6.171, -3.178], [-3.038, -0.043, -3.178], [-1.519, -6.171, -3.178], [0.0, -0.043, -3.178], [-4.557, -10.242, -2.462], [-3.038, -4.115, -2.462], [-1.519, -10.242, -2.462], [0.0, -4.115, -2.462], [-4.557, -12.133, -1.775], [-3.038, -6.005, -1.775], [-1.519, -12.133, -1.775], [0.0, -6.005, -1.775], [-4.557, -1.787, -1.445], [-3.038, -7.915, -1.445], [-1.519, -1.787, -1.445], [0.0, -7.915, -1.445], [-4.557, -8.908, -1.156], [-3.038, -2.78, -1.156], [-1.519, -8.908, -1.156], [0.0, -2.78, -1.156], [-4.557, -5.652, -0.616], [-3.038, -11.78, -0.616], [-1.519, -5.652, -0.616], [0.0, -11.78, -0.616], [-4.557, -9.376, 0.616], [-3.038, -3.248, 0.616], [-1.519, -9.376, 0.616], [0.0, -3.248, 0.616], [-4.557, -6.119, 1.156], [-3.038, -12.247, 1.156], [-1.519, -6.119, 1.156], [0.0, -12.247, 1.156], [-4.557, -0.985, 1.445], [-3.038, -7.113, 1.445], [-1.519, -0.985, 1.445], [0.0, -7.113, 1.445], [-4.557, -2.894, 1.775], [-3.038, -9.022, 1.775], [-1.519, -2.894, 1.775], [0.0, -9.022, 1.775], [-4.557, -4.785, 2.462], [-3.038, -10.913, 2.462], [-1.519, -4.785, 2.462], [0.0, -10.913, 2.462], [-4.557, -8.857, 3.178], [-3.038, -2.729, 3.178], [-1.519, -8.857, 3.178], [0.0, -2.729, 3.178], [-4.557, -10.747, 3.866], [-3.038, -4.619, 3.866], [-1.519, -10.747, 3.866], [0.0, -4.619, 3.866], [-4.557, -0.401, 4.196], [-3.038, -6.529, 4.196], [-1.519, -0.401, 4.196], [0.0, -6.529, 4.196], [-4.557, -7.522, 4.484], [-3.038, -1.394, 4.484], [-1.519, -7.522, 4.484], [0.0, -1.394, 4.484], [-4.563, -4.268, 5.038], [-3.035, -10.396, 5.039], [-1.519, -4.255, 5.008], [0.002, -10.389, 5.001], [-4.566, -7.966, 6.266], [-3.031, -1.856, 6.272], [-1.55, -7.956, 6.263], [0.028, -1.845, 6.263], [-6.062, -10.894, 6.745], [-1.535, -4.744, 6.759], [-3.02, -10.852, 6.819], [-4.575, -4.717, 6.822], [-3.055, -5.7, 7.09], [-1.506, -11.855, 7.098], [-4.538, -11.843, 7.106], [-0.018, -5.706, 7.131], [-6.093, -7.62, 7.406], [-1.502, -1.505, 7.413], [-3.069, -7.599, 7.45], [-4.534, -1.491, 7.459], [-0.034, -9.532, 7.993], [-1.481, -3.412, 8.055], [-3.068, -9.526, 8.149], [-4.541, -3.402, 8.163], [-1.547, -7.465, 8.802], [-6.071, -1.348, 8.807], [-4.54, -7.434, 8.851], [-3.046, -1.326, 8.871], [-4.711, -9.398, 9.398], [-2.885, -3.238, 9.478], [-1.537, -9.385, 9.488], [-6.05, -3.282, 9.496], [-2.908, -5.143, 9.866], [-1.707, -11.257, 9.857], [-4.718, -11.322, 9.902], [-5.894, -5.167, 9.982], [-0.194, 0.004, 10.08], [-1.369, -6.113, 10.074], [-3.198, -0.039, 10.323], [-4.368, -6.207, 10.353], [-0.066, -9.054, 10.541], [-1.423, -2.926, 10.625], [-4.41, -2.946, 10.683], [-3.268, -9.104, 10.71], [-0.923, -1.226, 12.109], [-1.33, -7.265, 12.213], [-4.132, -8.949, 12.268], [-4.316, -2.6, 12.413], [-3.241, -0.511, 12.808], [-3.646, -6.671, 12.839], [-2.84, -4.308, 13.383], [-5.892, -5.888, 13.464], [-2.558, -10.378, 13.478], [-5.58, -11.988, 13.506], [-2.555, -1.218, 15.157], [-2.65, -7.336, 15.17], [-5.625, -8.946, 15.176], [-5.675, -2.837, 15.213], [-3.339, -3.559, 15.811], [-3.278, -9.687, 15.843], [-0.332, -6.593, 15.828], [-0.239, -0.472, 15.851], [-1.04, -4.27, 16.489], [-0.95, -10.377, 16.479], [-4.079, -5.895, 16.546], [-3.998, -12.029, 16.546], [-0.96, -1.173, 18.142], [-0.964, -7.305, 18.143], [-3.968, -2.866, 18.151], [-3.964, -8.997, 18.164], [-3.292, -6.654, 18.84], [-3.292, -0.526, 18.841], [-2.62, -4.31, 19.517], [-2.617, -10.441, 19.53], [-5.62, -6.002, 19.538], [-5.624, -12.134, 19.54], [-2.584, -1.278, 21.135], [-2.503, -7.413, 21.135], [-5.632, -2.931, 21.202], [-5.542, -9.039, 21.192], [-3.304, -3.622, 21.839], [-3.244, -9.75, 21.87], [-0.173, -6.716, 21.854], [-0.266, -0.581, 21.83]]}}, {"contact_face": "(10-11)", "contact_strains_percent": [2.1, 0.6], "area_angstrom2": 74.5, "formula": "Ga64O96Rh18Se48", "electron_barrier_eV": 1.03, "hole_barrier_eV": 3.15, "interface_energy_J_per_m2": 1.84, "rough_electron_barriers_at_the_semiconductors_upper_and_lower_faces_from_the_field_in_its_middle_eV": [0.67, 1.4], "k_mesh": [4, 2, 1], "largest_force_eV_per_angstrom": 0.052, "relaxation_settled": true, "thickest_mixed_layer_angstrom": 0.0, "contact_atoms": 66, "contact_atoms_over_3.6_angstrom_from_the_semiconductors": 45, "structure_from_the_learned_potential": {"lattice_angstrom": [[-6.077, 0.0, 0.0], [0.0, -12.256, 0.0], [0.151, 4.98, 40.877]], "species": ["Se", "Se", "Se", "Se", "Se", "Se", "Se", "Se", "Rh", "Rh", "Se", "Se", "Se", "Se", "O", "O", "O", "O", "Ga", "Ga", "Ga", "Ga", "O", "O", "O", "O", "Ga", "Ga", "Ga", "Ga", "O", "O", "O", "O", "O", "O", "O", "O", "Ga", "Ga", "Ga", "Ga", "O", "O", "O", "O", "Ga", "Ga", "Ga", "Ga", "O", "O", "O", "O", "O", "O", "O", "O", "Ga", "Ga", "Ga", "Ga", "O", "O", "O", "O", "Ga", "Ga", "Ga", "Ga", "O", "O", "O", "O", "O", "O", "O", "O", "Ga", "Ga", "Ga", "Ga", "O", "O", "O", "O", "Ga", "Ga", "Ga", "Ga", "O", "O", "O", "O", "O", "O", "O", "O", "Ga", "Ga", "Ga", "Ga", "O", "O", "O", "O", "Ga", "Ga", "Ga", "Ga", "O", "O", "O", "O", "O", "O", "O", "O", "Ga", "Ga", "Ga", "Ga", "O", "O", "O", "O", "Ga", "Ga", "Ga", "Ga", "O", "O", "O", "O", "O", "O", "O", "O", "Ga", "Ga", "Ga", "Ga", "O", "O", "O", "O", "Ga", "Ga", "Ga", "Ga", "O", "O", "O", "O", "O", "O", "O", "O", "Ga", "Ga", "Ga", "O", "Ga", "O", "O", "O", "Ga", "Ga", "Ga", "Ga", "O", "O", "O", "O", "Se", "Se", "Se", "Se", "Rh", "Rh", "Rh", "Rh", "Se", "Se", "Se", "Se", "Se", "Se", "Se", "Se", "Rh", "Rh", "Se", "Se", "Se", "Se", "Se", "Se", "Se", "Se", "Rh", "Rh", "Rh", "Rh", "Se", "Se", "Se", "Se", "Se", "Se", "Se", "Se", "Rh", "Rh", "Se", "Se", "Se", "Se", "Se", "Se", "Se", "Se", "Rh", "Rh", "Rh", "Rh"], "cartesian_positions_angstrom": [[-1.213, -4.461, -15.267], [-2.9, -7.528, -15.267], [-1.273, -10.615, -15.278], [-2.775, -1.369, -15.261], [-4.482, -10.652, -13.658], [-5.728, -1.456, -13.613], [-0.006, -7.583, -13.519], [-4.212, -4.478, -13.478], [-3.8, -8.318, -12.912], [-3.342, -2.118, -12.86], [-1.521, -9.091, -12.426], [-2.86, -6.146, -12.389], [-1.041, -2.874, -12.384], [-3.066, -12.102, -12.197], [-4.189, -12.049, -10.821], [-3.161, -5.91, -10.671], [-0.201, -6.029, -10.656], [-1.432, -12.197, -10.537], [-4.356, -8.828, -10.411], [-3.264, -2.672, -10.317], [-0.233, -2.781, -10.057], [-1.328, -8.91, -10.024], [-4.75, -3.734, -9.941], [-5.851, -9.884, -9.933], [-2.898, -9.856, -9.814], [-1.782, -3.715, -9.784], [-4.802, -5.697, -9.592], [-6.057, -11.749, -9.476], [-1.565, -5.628, -9.472], [-2.894, -11.76, -9.368], [-4.54, -7.574, -8.936], [-3.078, -1.447, -8.835], [-6.042, -1.416, -8.841], [-1.523, -7.575, -8.79], [-4.55, -11.627, -8.169], [-3.056, -5.527, -8.14], [-0.025, -5.499, -8.054], [-1.472, -11.619, -8.007], [-3.079, -7.408, -7.466], [-4.53, -1.313, -7.438], [-0.023, -7.391, -7.407], [-1.508, -1.285, -7.385], [-0.018, -9.311, -7.139], [-4.534, -3.208, -7.116], [-1.494, -3.184, -7.088], [-3.064, -9.316, -7.095], [-3.014, -4.206, -6.826], [-4.581, -10.302, -6.817], [-6.051, -4.171, -6.762], [-1.537, -10.257, -6.739], [-4.575, -7.059, -6.279], [-3.034, -0.905, -6.266], [-1.55, -7.061, -6.263], [0.032, -0.932, -6.271], [-4.565, -10.774, -5.044], [-3.035, -4.642, -5.039], [-1.519, -10.783, -5.005], [0.004, -4.658, -5.01], [-4.557, -7.505, -4.484], [-3.038, -1.377, -4.484], [-1.519, -7.505, -4.484], [0.0, -1.377, -4.484], [-4.557, -2.371, -4.196], [-3.038, -8.498, -4.196], [-1.519, -2.371, -4.196], [0.0, -8.498, -4.196], [-4.557, -4.28, -3.866], [-3.038, -10.408, -3.866], [-1.519, -4.28, -3.866], [0.0, -10.408, -3.866], [-4.557, -6.171, -3.178], [-3.038, -0.043, -3.178], [-1.519, -6.171, -3.178], [0.0, -0.043, -3.178], [-4.557, -10.242, -2.462], [-3.038, -4.115, -2.462], [-1.519, -10.242, -2.462], [0.0, -4.115, -2.462], [-4.557, -12.133, -1.775], [-3.038, -6.005, -1.775], [-1.519, -12.133, -1.775], [0.0, -6.005, -1.775], [-4.557, -1.787, -1.445], [-3.038, -7.915, -1.445], [-1.519, -1.787, -1.445], [0.0, -7.915, -1.445], [-4.557, -8.908, -1.156], [-3.038, -2.78, -1.156], [-1.519, -8.908, -1.156], [0.0, -2.78, -1.156], [-4.557, -5.652, -0.616], [-3.038, -11.78, -0.616], [-1.519, -5.652, -0.616], [0.0, -11.78, -0.616], [-4.557, -9.376, 0.616], [-3.038, -3.248, 0.616], [-1.519, -9.376, 0.616], [0.0, -3.248, 0.616], [-4.557, -6.119, 1.156], [-3.038, -12.247, 1.156], [-1.519, -6.119, 1.156], [0.0, -12.247, 1.156], [-4.557, -0.985, 1.445], [-3.038, -7.113, 1.445], [-1.519, -0.985, 1.445], [0.0, -7.113, 1.445], [-4.557, -2.894, 1.775], [-3.038, -9.022, 1.775], [-1.519, -2.894, 1.775], [0.0, -9.022, 1.775], [-4.557, -4.785, 2.462], [-3.038, -10.913, 2.462], [-1.519, -4.785, 2.462], [0.0, -10.913, 2.462], [-4.557, -8.857, 3.178], [-3.038, -2.729, 3.178], [-1.519, -8.857, 3.178], [0.0, -2.729, 3.178], [-4.557, -10.747, 3.866], [-3.038, -4.619, 3.866], [-1.519, -10.747, 3.866], [0.0, -4.619, 3.866], [-4.557, -0.401, 4.196], [-3.038, -6.529, 4.196], [-1.519, -0.401, 4.196], [0.0, -6.529, 4.196], [-4.557, -7.522, 4.484], [-3.038, -1.394, 4.484], [-1.519, -7.522, 4.484], [0.0, -1.394, 4.484], [-4.562, -4.251, 5.029], [-3.037, -10.378, 5.064], [-1.517, -4.25, 5.037], [0.003, -10.365, 5.011], [-4.558, -8.004, 6.28], [-3.022, -1.832, 6.281], [-1.539, -8.021, 6.265], [0.009, -1.804, 6.26], [-6.057, -10.922, 6.724], [-4.566, -4.694, 6.802], [-3.029, -10.863, 6.829], [-1.531, -4.691, 6.813], [-3.049, -5.723, 7.043], [-4.538, -11.842, 7.14], [-1.507, -11.817, 7.161], [-0.01, -5.704, 7.146], [-0.018, -7.594, 7.375], [-3.043, -7.599, 7.416], [-1.498, -1.497, 7.43], [-4.54, -1.52, 7.433], [-0.009, -9.557, 8.029], [-4.6, -3.367, 8.083], [-1.454, -3.364, 8.113], [-3.05, -9.551, 8.267], [0.011, -1.305, 8.793], [-1.516, -7.49, 8.8], [-4.54, -7.536, 8.864], [-2.957, -1.293, 8.898], [-1.442, -9.433, 9.366], [-4.731, -9.411, 9.435], [-5.977, -3.258, 9.543], [-2.987, -5.005, 9.618], [-2.858, -3.125, 9.621], [-4.556, -11.266, 9.858], [-1.594, -11.267, 9.973], [-5.984, -5.245, 10.018], [-0.039, 0.018, 10.038], [-1.558, -6.112, 10.11], [-4.349, -6.174, 10.152], [-3.072, -0.114, 10.398], [-4.45, -2.695, 10.614], [-0.129, -9.113, 10.653], [-1.306, -2.984, 10.787], [-2.888, -6.924, 11.21], [-5.663, -0.843, 12.303], [-3.93, -9.984, 12.31], [-4.199, -4.006, 12.365], [-5.626, -6.977, 12.504], [-3.36, -0.059, 12.895], [-0.434, -3.166, 12.958], [-0.159, -9.296, 12.99], [-3.35, -6.214, 13.196], [-1.034, -11.615, 13.5], [-2.722, -2.42, 13.594], [-1.065, -5.44, 13.679], [-2.541, -8.644, 13.746], [-5.777, -2.548, 15.234], [-5.682, -8.717, 15.299], [-4.028, -11.696, 15.321], [-4.081, -5.56, 15.37], [-3.429, -3.202, 15.976], [-3.342, -9.372, 16.011], [-1.03, -10.082, 16.672], [-1.103, -3.887, 16.648], [-2.719, -0.872, 16.664], [-2.681, -7.005, 16.692], [-4.1, -10.1, 18.27], [-4.133, -3.953, 18.251], [-5.725, -0.873, 18.296], [-5.719, -7.005, 18.298], [-0.369, -3.226, 18.957], [-0.335, -9.37, 18.968], [-3.389, -0.171, 18.984], [-3.384, -6.296, 18.978], [-1.047, -11.727, 19.644], [-1.05, -5.589, 19.635], [-2.677, -2.491, 19.679], [-2.65, -8.628, 19.684], [-4.074, -11.717, 21.298], [-4.09, -5.592, 21.273], [-5.759, -2.555, 21.27], [-5.714, -8.69, 21.27], [-3.426, -3.238, 21.952], [-3.375, -9.369, 21.958], [-1.041, -10.06, 22.632], [-1.09, -3.927, 22.631], [-2.739, -0.891, 22.663], [-2.723, -7.008, 22.631], [-4.089, -10.116, 24.247], [-4.183, -3.995, 24.223], [-5.752, -0.919, 24.309], [-5.774, -7.032, 24.234], [-0.422, -3.258, 24.961], [-0.314, -9.372, 24.913], [-3.413, -0.202, 24.975], [-3.454, -6.325, 24.916]]}, "structure_relaxed_in_r2scan": {"lattice_angstrom": [[-6.077, 0.0, 0.0], [0.0, -12.256, 0.0], [0.142, 4.871, 40.91]], "species": ["Se", "Se", "Se", "Se", "Se", "Se", "Se", "Se", "Rh", "Rh", "Se", "Se", "Se", "Se", "O", "O", "O", "O", "Ga", "Ga", "Ga", "Ga", "O", "O", "O", "O", "Ga", "Ga", "Ga", "Ga", "O", "O", "O", "O", "O", "O", "O", "O", "Ga", "Ga", "Ga", "Ga", "O", "O", "O", "O", "Ga", "Ga", "Ga", "Ga", "O", "O", "O", "O", "O", "O", "O", "O", "Ga", "Ga", "Ga", "Ga", "O", "O", "O", "O", "Ga", "Ga", "Ga", "Ga", "O", "O", "O", "O", "O", "O", "O", "O", "Ga", "Ga", "Ga", "Ga", "O", "O", "O", "O", "Ga", "Ga", "Ga", "Ga", "O", "O", "O", "O", "O", "O", "O", "O", "Ga", "Ga", "Ga", "Ga", "O", "O", "O", "O", "Ga", "Ga", "Ga", "Ga", "O", "O", "O", "O", "O", "O", "O", "O", "Ga", "Ga", "Ga", "Ga", "O", "O", "O", "O", "Ga", "Ga", "Ga", "Ga", "O", "O", "O", "O", "O", "O", "O", "O", "Ga", "Ga", "Ga", "Ga", "O", "O", "O", "O", "Ga", "Ga", "Ga", "Ga", "O", "O", "O", "O", "O", "O", "O", "O", "Ga", "Ga", "Ga", "O", "Ga", "O", "O", "O", "Ga", "Ga", "Ga", "Ga", "O", "O", "O", "O", "Se", "Se", "Se", "Se", "Rh", "Rh", "Rh", "Rh", "Se", "Se", "Se", "Se", "Se", "Se", "Se", "Se", "Rh", "Rh", "Se", "Se", "Se", "Se", "Se", "Se", "Se", "Se", "Rh", "Rh", "Rh", "Rh", "Se", "Se", "Se", "Se", "Se", "Se", "Se", "Se", "Rh", "Rh", "Se", "Se", "Se", "Se", "Se", "Se", "Se", "Se", "Rh", "Rh", "Rh", "Rh"], "cartesian_positions_angstrom": [[-1.242, -4.43, -15.268], [-2.92, -7.51, -15.263], [-1.3, -10.587, -15.287], [-2.816, -1.354, -15.258], [-4.531, -10.646, -13.647], [-5.78, -1.449, -13.58], [-0.018, -7.592, -13.486], [-4.236, -4.456, -13.489], [-3.832, -8.326, -12.899], [-3.403, -2.124, -12.874], [-1.542, -9.101, -12.429], [-2.914, -6.167, -12.385], [-1.104, -2.873, -12.375], [-3.136, -12.108, -12.212], [-4.216, -12.039, -10.792], [-3.157, -5.875, -10.668], [-0.187, -6.016, -10.644], [-1.42, -12.188, -10.524], [-4.367, -8.833, -10.397], [-3.248, -2.68, -10.3], [-0.222, -2.771, -10.066], [-1.337, -8.917, -10.015], [-4.742, -3.73, -9.929], [-5.859, -9.879, -9.913], [-2.904, -9.856, -9.797], [-1.762, -3.713, -9.752], [-4.79, -5.683, -9.582], [-6.025, -11.758, -9.508], [-1.557, -5.619, -9.472], [-2.874, -11.757, -9.373], [-4.539, -7.563, -8.912], [-3.061, -1.442, -8.82], [-6.03, -1.422, -8.822], [-1.529, -7.567, -8.786], [-4.542, -11.623, -8.157], [-3.058, -5.518, -8.133], [-0.024, -5.491, -8.042], [-1.47, -11.615, -7.996], [-3.078, -7.395, -7.465], [-4.525, -1.295, -7.44], [-0.019, -7.381, -7.413], [-1.501, -1.27, -7.394], [-0.017, -9.297, -7.116], [-4.529, -3.193, -7.093], [-1.492, -3.169, -7.062], [-3.062, -9.301, -7.073], [-3.009, -4.19, -6.829], [-4.58, -10.293, -6.824], [-6.048, -4.156, -6.762], [-1.537, -10.251, -6.744], [-4.574, -7.053, -6.268], [-3.03, -0.904, -6.255], [-1.547, -7.056, -6.256], [0.036, -0.93, -6.26], [-4.564, -10.756, -5.038], [-3.034, -4.628, -5.033], [-1.519, -10.766, -4.998], [0.004, -4.642, -5.003], [-4.557, -7.505, -4.484], [-3.038, -1.377, -4.484], [-1.519, -7.505, -4.484], [0.0, -1.377, -4.484], [-4.557, -2.371, -4.196], [-3.038, -8.498, -4.196], [-1.519, -2.371, -4.196], [0.0, -8.498, -4.196], [-4.557, -4.28, -3.866], [-3.038, -10.408, -3.866], [-1.519, -4.28, -3.866], [0.0, -10.408, -3.866], [-4.557, -6.171, -3.178], [-3.038, -0.043, -3.178], [-1.519, -6.171, -3.178], [0.0, -0.043, -3.178], [-4.557, -10.242, -2.462], [-3.038, -4.115, -2.462], [-1.519, -10.242, -2.462], [0.0, -4.115, -2.462], [-4.557, -12.133, -1.775], [-3.038, -6.005, -1.775], [-1.519, -12.133, -1.775], [0.0, -6.005, -1.775], [-4.557, -1.787, -1.445], [-3.038, -7.915, -1.445], [-1.519, -1.787, -1.445], [0.0, -7.915, -1.445], [-4.557, -8.908, -1.156], [-3.038, -2.78, -1.156], [-1.519, -8.908, -1.156], [0.0, -2.78, -1.156], [-4.557, -5.652, -0.616], [-3.038, -11.78, -0.616], [-1.519, -5.652, -0.616], [0.0, -11.78, -0.616], [-4.557, -9.376, 0.616], [-3.038, -3.248, 0.616], [-1.519, -9.376, 0.616], [0.0, -3.248, 0.616], [-4.557, -6.119, 1.156], [-3.038, -12.247, 1.156], [-1.519, -6.119, 1.156], [0.0, -12.247, 1.156], [-4.557, -0.985, 1.445], [-3.038, -7.113, 1.445], [-1.519, -0.985, 1.445], [0.0, -7.113, 1.445], [-4.557, -2.894, 1.775], [-3.038, -9.022, 1.775], [-1.519, -2.894, 1.775], [0.0, -9.022, 1.775], [-4.557, -4.785, 2.462], [-3.038, -10.913, 2.462], [-1.519, -4.785, 2.462], [0.0, -10.913, 2.462], [-4.557, -8.857, 3.178], [-3.038, -2.729, 3.178], [-1.519, -8.857, 3.178], [0.0, -2.729, 3.178], [-4.557, -10.747, 3.866], [-3.038, -4.619, 3.866], [-1.519, -10.747, 3.866], [0.0, -4.619, 3.866], [-4.557, -0.401, 4.196], [-3.038, -6.529, 4.196], [-1.519, -0.401, 4.196], [0.0, -6.529, 4.196], [-4.557, -7.522, 4.484], [-3.038, -1.394, 4.484], [-1.519, -7.522, 4.484], [0.0, -1.394, 4.484], [-4.562, -4.272, 5.018], [-3.038, -10.387, 5.052], [-1.518, -4.273, 5.036], [0.004, -10.377, 5.006], [-4.559, -8.0, 6.274], [-3.018, -1.84, 6.266], [-1.539, -8.02, 6.258], [0.01, -1.803, 6.25], [-6.054, -10.919, 6.733], [-4.569, -4.712, 6.799], [-3.028, -10.861, 6.83], [-1.537, -4.695, 6.828], [-3.05, -5.738, 7.032], [-4.534, -11.847, 7.107], [-1.508, -11.818, 7.119], [-0.015, -5.72, 7.123], [-0.019, -7.604, 7.384], [-3.042, -7.614, 7.427], [-1.496, -1.499, 7.433], [-4.533, -1.528, 7.438], [-0.012, -9.552, 8.034], [-4.613, -3.374, 8.046], [-1.448, -3.364, 8.115], [-3.052, -9.55, 8.252], [0.008, -1.285, 8.765], [-1.516, -7.489, 8.802], [-4.539, -7.537, 8.861], [-2.943, -1.287, 8.854], [-1.448, -9.437, 9.374], [-4.739, -9.412, 9.448], [-5.944, -3.242, 9.543], [-2.974, -4.987, 9.601], [-2.838, -3.107, 9.657], [-4.574, -11.264, 9.84], [-1.59, -11.266, 9.947], [-5.972, -5.247, 10.008], [-0.043, 0.008, 10.05], [-1.554, -6.096, 10.108], [-4.336, -6.154, 10.136], [-3.079, -0.114, 10.376], [-4.44, -2.622, 10.538], [-0.143, -9.1, 10.668], [-1.271, -2.982, 10.791], [-2.89, -6.881, 11.212], [-5.63, -0.838, 12.308], [-3.91, -9.962, 12.298], [-4.169, -4.02, 12.41], [-5.603, -6.94, 12.559], [-3.328, -0.054, 12.868], [-0.418, -3.143, 12.956], [-0.147, -9.263, 12.962], [-3.328, -6.191, 13.218], [-1.018, -11.582, 13.471], [-2.72, -2.398, 13.581], [-1.055, -5.416, 13.695], [-2.524, -8.623, 13.723], [-5.752, -2.546, 15.251], [-5.661, -8.725, 15.296], [-4.006, -11.688, 15.317], [-4.054, -5.559, 15.394], [-3.401, -3.187, 15.986], [-3.321, -9.362, 16.002], [-1.028, -10.07, 16.658], [-1.101, -3.864, 16.647], [-2.698, -0.865, 16.681], [-2.67, -7.004, 16.717], [-4.09, -10.105, 18.278], [-4.125, -3.958, 18.275], [-5.716, -0.908, 18.33], [-5.719, -7.035, 18.336], [-0.363, -3.246, 18.979], [-0.339, -9.392, 18.977], [-3.385, -0.195, 18.991], [-3.388, -6.318, 18.997], [-1.048, -11.737, 19.634], [-1.058, -5.6, 19.635], [-2.688, -2.518, 19.708], [-2.66, -8.662, 19.71], [-4.095, -11.771, 21.299], [-4.111, -5.639, 21.286], [-5.769, -2.611, 21.315], [-5.738, -8.748, 21.312], [-3.457, -3.296, 21.988], [-3.425, -9.432, 21.982], [-1.095, -10.114, 22.644], [-1.129, -3.976, 22.649], [-2.777, -0.948, 22.701], [-2.765, -7.069, 22.669], [-4.136, -10.194, 24.29], [-4.217, -4.074, 24.269], [-5.779, -1.012, 24.376], [-5.808, -7.126, 24.289], [-0.449, -3.348, 25.007], [-0.362, -9.461, 24.96], [-3.45, -0.286, 25.02], [-3.493, -6.404, 24.964]]}}, {"contact_face": "(10-11)", "contact_strains_percent": [2.1, 0.6], "area_angstrom2": 74.5, "formula": "Ga64O96Rh14Se40", "electron_barrier_eV": 1.34, "hole_barrier_eV": 2.85, "interface_energy_J_per_m2": 1.79, "k_mesh": [4, 2, 1], "largest_force_eV_per_angstrom": 0.067, "relaxation_settled": true, "thickest_mixed_layer_angstrom": 0.0, "contact_atoms": 54, "contact_atoms_over_3.6_angstrom_from_the_semiconductors": 34, "structure_from_the_learned_potential": {"lattice_angstrom": [[-6.077, 0.0, 0.0], [0.0, -12.256, 0.0], [-2.574, 3.034, 37.79]], "species": ["Se", "Se", "Se", "Se", "Se", "Se", "Se", "Se", "Rh", "Rh", "Se", "Se", "Se", "Se", "O", "O", "O", "O", "Ga", "Ga", "Ga", "Ga", "O", "O", "O", "O", "Ga", "Ga", "Ga", "Ga", "O", "O", "O", "O", "O", "O", "O", "O", "Ga", "Ga", "Ga", "Ga", "O", "O", "O", "O", "Ga", "Ga", "Ga", "Ga", "O", "O", "O", "O", "O", "O", "O", "O", "Ga", "Ga", "Ga", "Ga", "O", "O", "O", "O", "Ga", "Ga", "Ga", "Ga", "O", "O", "O", "O", "O", "O", "O", "O", "Ga", "Ga", "Ga", "Ga", "O", "O", "O", "O", "Ga", "Ga", "Ga", "Ga", "O", "O", "O", "O", "O", "O", "O", "O", "Ga", "Ga", "Ga", "Ga", "O", "O", "O", "O", "Ga", "Ga", "Ga", "Ga", "O", "O", "O", "O", "O", "O", "O", "O", "Ga", "Ga", "Ga", "Ga", "O", "O", "O", "O", "Ga", "Ga", "Ga", "Ga", "O", "O", "O", "O", "O", "O", "O", "O", "Ga", "Ga", "Ga", "Ga", "O", "O", "O", "O", "Ga", "Ga", "Ga", "Ga", "O", "O", "O", "O", "O", "O", "O", "O", "Ga", "Ga", "Ga", "Ga", "O", "O", "O", "O", "Ga", "Ga", "Ga", "Ga", "O", "O", "O", "O", "Se", "Se", "Se", "Se", "Rh", "Rh", "Se", "Se", "Se", "Se", "Se", "Se", "Se", "Se", "Rh", "Rh", "Rh", "Rh", "Se", "Se", "Se", "Se", "Se", "Se", "Se", "Se", "Rh", "Rh", "Se", "Se", "Se", "Se", "Se", "Se", "Se", "Se", "Rh", "Rh", "Rh", "Rh"], "cartesian_positions_angstrom": [[-4.816, -6.647, -15.236], [-4.828, -0.527, -15.262], [-3.306, -3.607, -15.226], [-3.132, -9.741, -15.223], [-1.792, -0.605, -13.673], [-1.691, -6.533, -13.539], [-0.296, -3.489, -13.492], [-5.952, -9.649, -13.465], [-2.159, -8.962, -12.851], [-2.752, -2.84, -12.821], [-3.339, -5.171, -12.358], [-4.456, -8.16, -12.319], [-5.065, -1.888, -12.251], [-2.701, -11.235, -12.2], [-1.787, -11.969, -10.826], [-2.947, -5.873, -10.757], [-5.925, -5.989, -10.647], [-4.656, -12.161, -10.567], [-1.658, -8.838, -10.348], [-2.839, -2.722, -10.285], [-5.842, -2.772, -10.065], [-4.671, -8.922, -10.03], [-0.148, -9.859, -9.931], [-1.319, -3.721, -9.91], [-4.333, -3.746, -9.778], [-3.132, -9.878, -9.779], [-1.321, -5.668, -9.582], [-0.04, -11.753, -9.519], [-4.543, -5.649, -9.465], [-3.195, -11.807, -9.408], [-1.561, -7.556, -8.944], [-2.982, -1.45, -8.873], [-0.028, -1.422, -8.821], [-4.544, -7.567, -8.789], [-1.523, -11.634, -8.166], [-3.014, -5.519, -8.148], [-6.059, -5.507, -8.04], [-4.59, -11.632, -8.008], [-3.005, -7.404, -7.453], [-1.54, -1.303, -7.441], [-6.051, -7.387, -7.397], [-4.587, -1.27, -7.378], [-6.061, -9.308, -7.137], [-1.543, -3.202, -7.112], [-4.581, -3.176, -7.085], [-3.014, -9.309, -7.084], [-3.064, -4.198, -6.825], [-1.499, -10.31, -6.823], [-0.024, -4.166, -6.763], [-4.539, -10.267, -6.751], [-4.527, -7.048, -6.258], [-3.044, -0.916, -6.272], [-1.505, -7.057, -6.278], [-0.037, -0.921, -6.26], [-4.558, -10.779, -5.008], [-3.042, -4.643, -5.04], [-1.513, -10.771, -5.044], [-0.004, -4.654, -5.01], [-4.557, -7.505, -4.484], [-3.038, -1.377, -4.484], [-1.519, -7.505, -4.484], [0.0, -1.377, -4.484], [-4.557, -2.371, -4.196], [-3.038, -8.498, -4.196], [-1.519, -2.371, -4.196], [0.0, -8.498, -4.196], [-4.557, -4.28, -3.866], [-3.038, -10.408, -3.866], [-1.519, -4.28, -3.866], [0.0, -10.408, -3.866], [-4.557, -6.171, -3.178], [-3.038, -0.043, -3.178], [-1.519, -6.171, -3.178], [0.0, -0.043, -3.178], [-4.557, -10.242, -2.462], [-3.038, -4.115, -2.462], [-1.519, -10.242, -2.462], [0.0, -4.115, -2.462], [-4.557, -12.133, -1.775], [-3.038, -6.005, -1.775], [-1.519, -12.133, -1.775], [0.0, -6.005, -1.775], [-4.557, -1.787, -1.445], [-3.038, -7.915, -1.445], [-1.519, -1.787, -1.445], [0.0, -7.915, -1.445], [-4.557, -8.908, -1.156], [-3.038, -2.78, -1.156], [-1.519, -8.908, -1.156], [0.0, -2.78, -1.156], [-4.557, -5.652, -0.616], [-3.038, -11.78, -0.616], [-1.519, -5.652, -0.616], [0.0, -11.78, -0.616], [-4.557, -9.376, 0.616], [-3.038, -3.248, 0.616], [-1.519, -9.376, 0.616], [0.0, -3.248, 0.616], [-4.557, -6.119, 1.156], [-3.038, -12.247, 1.156], [-1.519, -6.119, 1.156], [0.0, -12.247, 1.156], [-4.557, -0.985, 1.445], [-3.038, -7.113, 1.445], [-1.519, -0.985, 1.445], [0.0, -7.113, 1.445], [-4.557, -2.894, 1.775], [-3.038, -9.022, 1.775], [-1.519, -2.894, 1.775], [0.0, -9.022, 1.775], [-4.557, -4.785, 2.462], [-3.038, -10.913, 2.462], [-1.519, -4.785, 2.462], [0.0, -10.913, 2.462], [-4.557, -8.857, 3.178], [-3.038, -2.729, 3.178], [-1.519, -8.857, 3.178], [0.0, -2.729, 3.178], [-4.557, -10.747, 3.866], [-3.038, -4.619, 3.866], [-1.519, -10.747, 3.866], [0.0, -4.619, 3.866], [-4.557, -0.401, 4.196], [-3.038, -6.529, 4.196], [-1.519, -0.401, 4.196], [0.0, -6.529, 4.196], [-4.557, -7.522, 4.484], [-3.038, -1.394, 4.484], [-1.519, -7.522, 4.484], [0.0, -1.394, 4.484], [-4.554, -4.254, 5.04], [-3.038, -10.375, 5.008], [-1.515, -4.244, 5.01], [-0.006, -10.383, 5.044], [-4.553, -7.982, 6.273], [-3.07, -1.85, 6.258], [-1.483, -7.977, 6.26], [-0.015, -1.841, 6.278], [-3.055, -10.888, 6.751], [-1.494, -4.734, 6.763], [-0.019, -10.846, 6.822], [-4.531, -4.702, 6.824], [-4.58, -11.846, 7.084], [-3.014, -5.724, 7.084], [-6.052, -5.698, 7.11], [-1.534, -11.848, 7.137], [-3.01, -7.63, 7.379], [-1.546, -1.512, 7.397], [-6.057, -7.598, 7.441], [-4.591, -1.496, 7.453], [-3.007, -9.523, 8.009], [-1.537, -3.391, 8.04], [-4.582, -3.379, 8.146], [0.004, -9.521, 8.164], [-3.053, -1.331, 8.789], [-1.492, -7.477, 8.822], [-4.614, -7.449, 8.873], [-6.037, -1.344, 8.945], [-4.401, -9.347, 9.409], [-3.055, -3.251, 9.464], [-1.478, -9.402, 9.519], [-0.2, -3.231, 9.583], [-3.264, -5.153, 9.778], [-4.465, -11.277, 9.781], [-0.203, -5.177, 9.91], [-1.373, -11.295, 9.931], [-2.924, 0.022, 10.032], [-1.755, -6.128, 10.067], [-4.759, -6.175, 10.281], [-5.94, -0.06, 10.343], [-2.939, -8.988, 10.566], [-1.674, -2.904, 10.645], [-4.649, -3.028, 10.757], [-5.812, -9.184, 10.822], [-4.903, -9.918, 12.199], [-2.536, -7.008, 12.252], [-3.145, -0.732, 12.321], [-4.259, -3.727, 12.357], [-4.849, -6.062, 12.816], [-5.446, -12.197, 12.847], [-1.647, -11.501, 13.465], [-1.222, -5.408, 13.493], [-5.91, -2.362, 13.538], [-5.806, -8.291, 13.672], [-4.466, -11.398, 15.224], [-4.294, -5.278, 15.225], [-2.782, -2.243, 15.242], [-2.77, -8.364, 15.271], [-5.116, -2.949, 15.898], [-5.107, -9.067, 15.946], [-2.141, -12.129, 15.884], [-1.992, -5.991, 15.911], [-1.351, -3.652, 16.577], [-1.379, -9.799, 16.57], [-5.878, -0.61, 16.599], [-5.773, -6.723, 16.628], [-4.405, -3.624, 18.206], [-4.427, -9.785, 18.227], [-2.793, -0.551, 18.209], [-2.708, -6.668, 18.214], [-5.134, -12.131, 18.892], [-5.044, -5.982, 18.893], [-1.305, -5.306, 19.583], [-1.39, -11.445, 19.579], [-5.772, -2.231, 19.583], [-5.752, -8.326, 19.564], [-4.296, -5.242, 21.189], [-4.402, -11.385, 21.16], [-2.746, -2.205, 21.221], [-2.717, -8.314, 21.229], [-5.064, -2.902, 21.895], [-5.072, -9.039, 21.848], [-2.106, -12.117, 21.881], [-1.957, -5.978, 21.908]]}, "structure_relaxed_in_r2scan": {"lattice_angstrom": [[-6.077, 0.0, 0.0], [0.0, -12.256, 0.0], [-2.579, 3.11, 37.79]], "species": ["Se", "Se", "Se", "Se", "Se", "Se", "Se", "Se", "Rh", "Rh", "Se", "Se", "Se", "Se", "O", "O", "O", "O", "Ga", "Ga", "Ga", "Ga", "O", "O", "O", "O", "Ga", "Ga", "Ga", "Ga", "O", "O", "O", "O", "O", "O", "O", "O", "Ga", "Ga", "Ga", "Ga", "O", "O", "O", "O", "Ga", "Ga", "Ga", "Ga", "O", "O", "O", "O", "O", "O", "O", "O", "Ga", "Ga", "Ga", "Ga", "O", "O", "O", "O", "Ga", "Ga", "Ga", "Ga", "O", "O", "O", "O", "O", "O", "O", "O", "Ga", "Ga", "Ga", "Ga", "O", "O", "O", "O", "Ga", "Ga", "Ga", "Ga", "O", "O", "O", "O", "O", "O", "O", "O", "Ga", "Ga", "Ga", "Ga", "O", "O", "O", "O", "Ga", "Ga", "Ga", "Ga", "O", "O", "O", "O", "O", "O", "O", "O", "Ga", "Ga", "Ga", "Ga", "O", "O", "O", "O", "Ga", "Ga", "Ga", "Ga", "O", "O", "O", "O", "O", "O", "O", "O", "Ga", "Ga", "Ga", "Ga", "O", "O", "O", "O", "Ga", "Ga", "Ga", "Ga", "O", "O", "O", "O", "O", "O", "O", "O", "Ga", "Ga", "Ga", "Ga", "O", "O", "O", "O", "Ga", "Ga", "Ga", "Ga", "O", "O", "O", "O", "Se", "Se", "Se", "Se", "Rh", "Rh", "Se", "Se", "Se", "Se", "Se", "Se", "Se", "Se", "Rh", "Rh", "Rh", "Rh", "Se", "Se", "Se", "Se", "Se", "Se", "Se", "Se", "Rh", "Rh", "Se", "Se", "Se", "Se", "Se", "Se", "Se", "Se", "Rh", "Rh", "Rh", "Rh"], "cartesian_positions_angstrom": [[-4.813, -6.682, -15.234], [-4.825, -0.564, -15.26], [-3.29, -3.637, -15.216], [-3.122, -9.773, -15.21], [-1.763, -0.612, -13.646], [-1.675, -6.543, -13.533], [-0.275, -3.49, -13.456], [-5.941, -9.639, -13.445], [-2.13, -8.942, -12.848], [-2.702, -2.822, -12.822], [-3.312, -5.157, -12.346], [-4.427, -8.152, -12.329], [-5.006, -1.882, -12.26], [-2.678, -11.212, -12.194], [-1.793, -11.956, -10.806], [-2.955, -5.879, -10.749], [-5.943, -5.995, -10.635], [-4.666, -12.133, -10.559], [-1.654, -8.82, -10.338], [-2.85, -2.711, -10.275], [-5.86, -2.771, -10.084], [-4.673, -8.919, -10.034], [-0.149, -9.851, -9.923], [-1.336, -3.72, -9.895], [-4.35, -3.748, -9.797], [-3.132, -9.871, -9.787], [-1.336, -5.657, -9.572], [-0.057, -11.746, -9.525], [-4.553, -5.645, -9.466], [-3.208, -11.799, -9.406], [-1.557, -7.547, -8.919], [-3.007, -1.443, -8.853], [-0.039, -1.418, -8.828], [-4.541, -7.562, -8.787], [-1.53, -11.627, -8.159], [-3.016, -5.509, -8.146], [-6.058, -5.499, -8.036], [-4.594, -11.622, -8.003], [-3.007, -7.39, -7.453], [-1.541, -1.289, -7.444], [-6.056, -7.379, -7.402], [-4.586, -1.262, -7.389], [-6.063, -9.296, -7.126], [-1.545, -3.187, -7.1], [-4.582, -3.167, -7.087], [-3.016, -9.297, -7.08], [-3.064, -4.183, -6.828], [-1.501, -10.297, -6.825], [-0.025, -4.151, -6.766], [-4.54, -10.255, -6.753], [-4.53, -7.05, -6.255], [-3.045, -0.918, -6.266], [-1.506, -7.055, -6.271], [-0.036, -0.927, -6.259], [-4.558, -10.764, -5.006], [-3.043, -4.628, -5.039], [-1.514, -10.757, -5.042], [-0.003, -4.639, -5.009], [-4.557, -7.505, -4.484], [-3.038, -1.377, -4.484], [-1.519, -7.505, -4.484], [0.0, -1.377, -4.484], [-4.557, -2.371, -4.196], [-3.038, -8.498, -4.196], [-1.519, -2.371, -4.196], [0.0, -8.498, -4.196], [-4.557, -4.28, -3.866], [-3.038, -10.408, -3.866], [-1.519, -4.28, -3.866], [0.0, -10.408, -3.866], [-4.557, -6.171, -3.178], [-3.038, -0.043, -3.178], [-1.519, -6.171, -3.178], [0.0, -0.043, -3.178], [-4.557, -10.242, -2.462], [-3.038, -4.115, -2.462], [-1.519, -10.242, -2.462], [0.0, -4.115, -2.462], [-4.557, -12.133, -1.775], [-3.038, -6.005, -1.775], [-1.519, -12.133, -1.775], [0.0, -6.005, -1.775], [-4.557, -1.787, -1.445], [-3.038, -7.915, -1.445], [-1.519, -1.787, -1.445], [0.0, -7.915, -1.445], [-4.557, -8.908, -1.156], [-3.038, -2.78, -1.156], [-1.519, -8.908, -1.156], [0.0, -2.78, -1.156], [-4.557, -5.652, -0.616], [-3.038, -11.78, -0.616], [-1.519, -5.652, -0.616], [0.0, -11.78, -0.616], [-4.557, -9.376, 0.616], [-3.038, -3.248, 0.616], [-1.519, -9.376, 0.616], [0.0, -3.248, 0.616], [-4.557, -6.119, 1.156], [-3.038, -12.247, 1.156], [-1.519, -6.119, 1.156], [0.0, -12.247, 1.156], [-4.557, -0.985, 1.445], [-3.038, -7.113, 1.445], [-1.519, -0.985, 1.445], [0.0, -7.113, 1.445], [-4.557, -2.894, 1.775], [-3.038, -9.022, 1.775], [-1.519, -2.894, 1.775], [0.0, -9.022, 1.775], [-4.557, -4.785, 2.462], [-3.038, -10.913, 2.462], [-1.519, -4.785, 2.462], [0.0, -10.913, 2.462], [-4.557, -8.857, 3.178], [-3.038, -2.729, 3.178], [-1.519, -8.857, 3.178], [0.0, -2.729, 3.178], [-4.557, -10.747, 3.866], [-3.038, -4.619, 3.866], [-1.519, -10.747, 3.866], [0.0, -4.619, 3.866], [-4.557, -0.401, 4.196], [-3.038, -6.529, 4.196], [-1.519, -0.401, 4.196], [0.0, -6.529, 4.196], [-4.557, -7.522, 4.484], [-3.038, -1.394, 4.484], [-1.519, -7.522, 4.484], [0.0, -1.394, 4.484], [-4.553, -4.272, 5.039], [-3.038, -10.392, 5.006], [-1.516, -4.262, 5.009], [-0.006, -10.399, 5.042], [-4.551, -7.983, 6.266], [-3.066, -1.852, 6.255], [-1.484, -7.974, 6.258], [-0.013, -1.846, 6.271], [-3.056, -10.903, 6.753], [-1.495, -4.751, 6.765], [-0.018, -10.862, 6.824], [-4.532, -4.719, 6.828], [-4.58, -11.86, 7.08], [-3.014, -5.736, 7.088], [-6.052, -5.715, 7.099], [-1.533, -11.862, 7.126], [-3.01, -7.64, 7.389], [-1.54, -1.524, 7.402], [-6.055, -7.614, 7.444], [-4.589, -1.512, 7.453], [-3.003, -9.536, 8.004], [-1.538, -3.403, 8.035], [-4.58, -3.394, 8.146], [0.011, -9.532, 8.158], [-3.056, -1.34, 8.787], [-1.482, -7.485, 8.828], [-4.59, -7.46, 8.852], [-6.04, -1.357, 8.918], [-4.39, -9.361, 9.406], [-3.043, -3.258, 9.466], [-1.462, -9.413, 9.524], [-0.184, -3.246, 9.572], [-3.246, -5.156, 9.798], [-4.465, -11.289, 9.787], [-0.185, -5.184, 9.895], [-1.371, -11.308, 9.923], [-2.924, 0.016, 10.034], [-1.737, -6.133, 10.085], [-4.748, -6.194, 10.275], [-5.944, -0.084, 10.338], [-2.93, -9.026, 10.558], [-1.654, -2.908, 10.635], [-4.642, -3.028, 10.75], [-5.804, -9.206, 10.807], [-4.919, -9.954, 12.193], [-2.59, -7.029, 12.257], [-3.171, -0.76, 12.326], [-4.285, -3.754, 12.346], [-4.895, -6.089, 12.822], [-5.467, -12.225, 12.848], [-1.657, -11.532, 13.447], [-1.244, -5.424, 13.458], [-5.922, -2.37, 13.533], [-5.833, -8.302, 13.647], [-4.476, -11.404, 15.209], [-4.307, -5.283, 15.216], [-2.785, -2.239, 15.233], [-2.772, -8.358, 15.258], [-5.128, -2.949, 15.881], [-5.113, -9.071, 15.917], [-2.148, -12.14, 15.87], [-2.009, -6.001, 15.892], [-1.358, -3.663, 16.545], [-1.384, -9.808, 16.534], [-5.884, -0.605, 16.586], [-5.778, -6.717, 16.605], [-4.413, -3.609, 18.194], [-4.43, -9.765, 18.21], [-2.801, -0.528, 18.222], [-2.728, -6.646, 18.225], [-5.126, -12.106, 18.893], [-5.05, -5.965, 18.896], [-1.298, -5.287, 19.567], [-1.372, -11.426, 19.564], [-5.763, -2.206, 19.595], [-5.746, -8.306, 19.579], [-4.292, -5.208, 21.204], [-4.398, -11.35, 21.185], [-2.742, -2.148, 21.244], [-2.716, -8.26, 21.256], [-5.048, -2.862, 21.909], [-5.063, -8.996, 21.872], [-2.09, -12.066, 21.897], [-1.952, -5.927, 21.92]]}}], "notes_on_the_results": {"notes": ["the search could add or remove atoms at the chemical potentials given, as if from a reservoir, and the interface energy includes what that gained; had the two crystals been their only source, with pure elements left over, the same cells would give 1.81 J/m², or less if those elements reacted in turn", "the valence edge is the highest level on the k-mesh, without spin–orbit coupling, so the gap and the hole barrier may be a little over this method's converged values"]}, "run_times": ["structure search with the learned potential PET-MAD, 3 runs (214 to 226 atoms): 991 to 1,319 s each on 16 vCPUs (AMD EPYC).", "r²SCAN relaxation, 3 runs (214 to 226 atoms): 695 to 711 s each on 16 vCPUs (Intel Xeon).", "r²SCAN single point (214 atoms): 1,466 s on 16 vCPUs (Intel Xeon).", "r²SCAN single point, 2 runs (214 to 226 atoms): 342 to 582 s each on 16 vCPUs (Intel Xeon)."]}